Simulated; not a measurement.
{"formula": "Nb5GaSn2", "space_group": "I4/mcm", "property": "dilute substitutional solute", "of": {"solute": "Al"}, "method": {"name": "r²SCAN supercell, relaxed in a fixed cell and corrected for its strain", "program": "dft", "known_error": "In pure non-magnetic metals, plain r²SCAN missed 22 measured heats of solution by 0.13 eV on average and up to 0.5, 32 changes of volume by 0.6 Å³ and up to 3.8, with transition metals' the worst, and 18 bindings with a vacancy by 0.07 eV and up to 0.2, and all three heats at saturation were 0.3 to 0.7 eV too high; no compound was checked."}, "notes": ["One atom of Al took the place of one of Ga or Sn or Nb in a supercell of 48 atoms that repeats every 10.7 Å, and the atoms were relaxed in the fixed cell. Each of four unlike sites was calculated.", "An element's sites are numbered in the order in which the structure lists them.", "The values leave out spin–orbit coupling."], "values": {"replaces": "Ga", "heat_of_solution_from_its_element_eV": -0.81, "chemical_potential_of_the_replaced_atom_for_that_heat_from_its_element_eV": -0.94, "heat_of_solution_at_saturation_eV": -0.03, "change_of_volume_Å3_per_solute_atom": 0.6}, "structure": {"cell": {"a": 10.676, "c": 5.154}, "sites": [["Nb", "4b", 0, 0.5, 0.25], ["Nb", "16k", 0.0711, 0.217, 0], ["Ga", "4a", 0, 0, 0.25], ["Sn", "8h", 0.1685, 0.6685, 0]], "relaxed_in": "r²SCAN", "starting_structure": "a measured one from the Crystallography Open Database"}, "ground_state": {"method": "r²SCAN", "program": "dft", "energy_above_hull_meV_per_atom": 0, "magnetic_order": "none"}, "notes_on_the_results": {"notes": ["Its heat of solution on Ga is −0.81 eV, counted from fcc Al (space group Fm-3m), so dissolving it gives off heat. That is for the growth of the host that favours the solute most, with a chemical potential, counted from the element at 0 K, of −0.94 eV for Ga, in equilibrium with solid Nb₆Sn₅ from the Materials Project and solid Nb₃Sn from the Materials Project. The heat would be −0.54 eV on Sn, 0.32 eV on Nb1 and 0.79 eV on Nb2, in the growth that favours each. So those differences needn't be site preferences. The Al prefers the site of Ga to that of Sn by 0.56 eV where the host is grown poorest in Ga, the site of Ga to that of Sn by 0.18 eV where it is poorest in Sn, and the site of Ga to that of Sn by 0.23 eV where it is poorest in Nb. At saturation the heat on Ga is −0.03 eV, with chemical potentials, counted from the elements at 0 K, of −0.52 eV for Al and −0.68 eV for Ga, in equilibrium with solid Nb₅AlSn₂ (structure by analogy). That heat depends on how stable solid Nb₅AlSn₂ really is, for which only a predicted structure was used. With little or no cost even then, it may dissolve far beyond the dilute limit, or form a compound that isn't listed.", "With the Al on Ga, relaxing moves the nearest atoms: 2 Ga by 0.01 Å inwards; 8 Nb by 0.01 Å outwards. The Al stays on the site, and as nearest neighbours has 2 Ga at 2.57 Å and 8 Nb at 2.77 Å. By the cell's stress and the host's bulk modulus, each atom of Al would swell the crystal by 0.6 Å³, or 4% of a mean atom's volume. This state has no moments, and no run started with one on the solute.", "On Sn the Al would change the volume by −4.9 Å³, and has 10 Nb at 2.77 to 2.99 Å. On Nb1 it would change the volume by −1.3 Å³, and has 2 Nb at 2.61 Å and 4 Sn at 2.82 Å. On Nb2 it would change the volume by −0.3 Å³, and has 4 Sn at 2.74 to 3.08 Å, 2 Ga at 2.85 Å and 5 Nb at 2.99 to 3.19 Å.", "No site between the atoms was calculated. Each cell was relaxed again after the Al had been pushed 0.3 Å off its place, so that no symmetry could hold it. That gained no more than 0.02 eV. A lower form may still have been missed. Zero-point motion and the entropy of vibrations are left out."]}, "run_times": {"this_property": ["Choice of a supercell: 3 s on 16 vCPUs (AMD EPYC).", "r²SCAN single point, 20 runs: from 24 s (48 atoms, 16 k-points, spin-polarised) to 5.8 min (48 atoms, 200 k-points) on 16 vCPUs, summing to 46 min.", "r²SCAN relaxation in a fixed cell, 15 runs (48 atoms, 16 k-points): from 19 s (4 steps) to 67 s (9 steps) on 16 vCPUs, summing to 9.8 min.", "Together these used 15 vCPU-hours.", "Its runs, timed or not, include those on the perfect crystal, but not any shared ones behind its elements' energies and its competing phases."]}}